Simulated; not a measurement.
{"title": "PH₃(g) → PH₂* + H*, at two bonded surface atoms (bare Al and bare Sb) on AlSb(110)", "sort": "dissociative adsorption", "process": "epitaxy on AlSb from the vapour, or its doping, pretreatment or contamination", "equation": "PH₃(g) → PH₂* + H*", "surface": "AlSb(110): unreconstructed, and the face of cleavage rather than the usual one of growth. It is clean. The site is two bonded surface atoms (Al and Sb), which are bare. In the equation, * marks a group on the surface.", "molecules": ["phosphine"], "series": [{"series": "dissociative adsorption, as the crystal changes (reaction: PH₃(g) → PH₂* + H*; face: (110); cover of the other sites: none; site: two bonded surface atoms)", "what_changes": "the crystal", "here": "AlSb, at two bonded surface atoms (bare Al and bare Sb)"}, {"series": "dissociative adsorption, as the reaction changes (crystal: AlSb; face: (110); cover of the other sites: none; at two bonded surface atoms (bare Al and bare Sb))", "what_changes": "the reaction", "here": "PH₃(g) → PH₂* + H*"}], "method": {"slab": "The slab has 5 atomic layers, and was built at the bulk's r²SCAN+rVV10 lattice constants. Its lowest layer is held, as is the underside's ending of H. The top's reconstruction and cover were chosen, and weren't tested against others. For this record DFT relaxed all but the 24 held atoms of the slab's 72 (Al₃₀Sb₃₀H₁₂), in a periodic cell of 13.06 by 12.32 Å at 90° (1.61 nm²) that is 25 Å high.", "dft": "Plane-wave PAW DFT in our DFT code, with a cutoff of 510 eV (around which the plane waves fade out), a 2×2 mesh of k-points shifted from Γ by 0.5 and 0.5 of a step, Gaussian smearing of 0.02 eV and a dipole correction. Each gas is one molecule in a box, at the same cutoff. Structures were converged on r²SCAN+rVV10's own forces, to 0.03 eV/Å unless a doubt says otherwise, by our optimiser, in which a learned potential only chooses the next point. Each energy is then a single point with a search for lower electronic states, magnetic ones included. The values in HSE06-D3(BJ), rev-vdW-DF2, RPBE and ωB97M-V are such single points on r²SCAN+rVV10's structures, and not those methods' own minima or saddles. RPBE has no dispersion term, so can put a state that dispersion binds, as it does a large adsorbed molecule, far too high.", "search": "Paths were searched with the potential PET-MAD (PET-MAD-S 1.6, learned from r²SCAN without spin), with D3(BJ) added. From 2 choices of reacting atoms it relaxed 101 poses with the bonds half made, tried to climb from 16 of them to saddles, and drove the bonds from 10 other starts, and found 11 paths, repeats included. The choices were of these sorts: PH₂ goes to the Al atom and H to the Sb atom; PH₂ goes to the Sb atom and H to the Al atom. 5 of the lowest paths were then tried in DFT. The record gives one that runs downhill from the gas if there is one, and otherwise the lowest, preferring those without side reactions. Each saddle has a negative curvature in DFT, and was followed down on both sides. A lower path, or another reaction altogether, may exist. Any barrier between the gas and the path's start wasn't searched for in DFT.", "zero_point_terms": "They are harmonic, from the vibrations of 10 atoms at and around the reacting bonds, with all the others held. Each is for r²SCAN+rVV10's own states, and needn't suit a method whose value is between others.", "warnings": "The optimiser's points go through the program's interface for dynamics, which can warn of a trajectory's energy whenever the search jumps to an unrelated structure. A real change of electronic state at a given structure shows against its single point, and is then listed as a doubt."}, "known_errors": ["This sort of step missed our check against measurements. Against 3 measured activation energies of hydrides' and HCl's sticking on Si(001) and Ge(001), with zero-point terms added and the lowest of our mechanisms for each, r²SCAN+rVV10 was off by 0.33 eV on average (98% of their mean size), and too low in each. On the same structures the error was 0.26 eV (77%) in HSE06-D3(BJ), 0.21 eV (62%) in rev-vdW-DF2, 0.19 eV (57%) in RPBE. An apparent activation energy of sticking is only a rough measure of the saddle's energy from the gas.", "In 94 random steps of this kind, a second search with two to four times the tries found a path more than 0.1 eV lower, or one with no barrier, in 6, where barriers averaged 1.0 eV. Six slower ones hadn't ended, and neither search can find a mechanism that wasn't among its routes.", "On our structures, mostly of non-metals, VASP's single points repeated 133 of r²SCAN+rVV10's barriers to 0.008 eV on average (1% of their mean size), and 159 reaction energies to 0.012 eV (1%). A finer k-mesh moved such values by under 0.01 eV on average (under 1%), and by 0.17 eV at most.", "Energies are electronic ones, extrapolated to no smearing, with no zero-point, thermal or entropy terms and no spin–orbit coupling. They hold for this slab and coverage, and the slab's size wasn't varied for this case."], "reacting_bonds": {"site_and_mechanism": "PH₂ goes to the Al atom and H to the Sb atom", "bonds_to_form": ["P73–Al8", "H74–Sb4"], "bonds_to_break": ["P73–H74"]}, "outcome": "One saddle was found on the path.", "values": [{"quantity": "barrier", "definition": "The energy of the saddle less that of the path's start.", "eV": {"r²SCAN+rVV10": 1.35, "HSE06-D3(BJ)": 1.46, "rev-vdW-DF2": 1.23, "RPBE": 1.23, "ωB97M-V": 1.66}, "agreement": "The slab's 4 methods with dispersion span 0.43 eV, or 32% of r²SCAN+rVV10's value.", "zero_point_term_to_add_eV": {"r²SCAN+rVV10": -0.12}}, {"quantity": "saddle's energy from the gas", "definition": "The energy of the saddle less that of the reactants apart. It's negative where the saddle lies below the gas's level.", "eV": {"r²SCAN+rVV10": 0.36, "HSE06-D3(BJ)": 0.3, "rev-vdW-DF2": 0.38, "RPBE": 0.8, "ωB97M-V": 0.7}, "agreement": "The slab's 4 methods with dispersion agree on the sign, and span 0.40 eV, or 111% of r²SCAN+rVV10's value. RPBE, without dispersion, has the same sign as r²SCAN+rVV10.", "zero_point_term_to_add_eV": {"r²SCAN+rVV10": -0.04}}, {"quantity": "reverse barrier", "definition": "The energy of the saddle less that of the path's end.", "eV": {"r²SCAN+rVV10": 0.55, "HSE06-D3(BJ)": 0.62, "rev-vdW-DF2": 0.53, "RPBE": 0.53, "ωB97M-V": 0.9}, "agreement": "The slab's 4 methods with dispersion span 0.37 eV, or 67% of r²SCAN+rVV10's value.", "zero_point_term_to_add_eV": {"r²SCAN+rVV10": -0.03}}, {"quantity": "adsorption energy", "definition": "The energy of the path's start less that of the reactants apart. It's negative where the gas binds, before it reacts. Only places near the reacting sites were searched.", "eV": {"r²SCAN+rVV10": -0.99, "HSE06-D3(BJ)": -1.15, "rev-vdW-DF2": -0.85, "RPBE": -0.43, "ωB97M-V": -0.96}, "agreement": "The slab's 4 methods with dispersion agree on the sign, and span 0.30 eV, or 30% of r²SCAN+rVV10's value. RPBE, without dispersion, has the same sign as r²SCAN+rVV10.", "zero_point_term_to_add_eV": {"r²SCAN+rVV10": 0.08}}, {"quantity": "reaction energy", "definition": "The energy of the path's end less that of the reactants apart. It's negative where the step releases energy. The product is the minimum in which this path ends, and may not be the lowest.", "eV": {"r²SCAN+rVV10": -0.2, "HSE06-D3(BJ)": -0.32, "rev-vdW-DF2": -0.15, "RPBE": 0.27, "ωB97M-V": -0.2}, "agreement": "The slab's 4 methods with dispersion agree on the sign, and span 0.17 eV, or 85% of r²SCAN+rVV10's value. RPBE, without dispersion, has the opposite sign to r²SCAN+rVV10.", "zero_point_term_to_add_eV": {"r²SCAN+rVV10": -0.01}}, {"quantity": "reaction energy to the lowest product found", "definition": "The same equation's energy, to the lowest product of a separate search over sites and conformers, which a learned potential proposed and DFT relaxed. No path to that product was calculated. This case's series take this value. Its route or site, before it relaxed: PH₂ goes to the Al atom and H to the Sb atom. In it Sb4 is bonded to H74, Al7, Al16 and Al8; Al8 is bonded to P73, Sb5, Sb20 and Sb4; P73 is bonded to H76, H75 and Al8; H74 is bonded to Sb4.", "eV": {"r²SCAN+rVV10": -0.55, "HSE06-D3(BJ)": -0.71, "rev-vdW-DF2": -0.45, "RPBE": -0.06, "ωB97M-V": -0.57}, "agreement": "The slab's 4 methods with dispersion agree on the sign, and span 0.26 eV, or 47% of r²SCAN+rVV10's value. RPBE, without dispersion, has the same sign as r²SCAN+rVV10."}], "rate_constants": {"about": "log₁₀ of rates in s⁻¹ over one saddle at one site, by harmonic transition-state theory. Each takes its method's energies, and r²SCAN+rVV10's quantum vibrations of the atoms that the zero-point terms cover, with those under 50 cm⁻¹ raised to that. The spread is that of the methods with dispersion. It isn't the whole error, since tunnelling, other paths, anharmonic motion and the other atoms' entropy are left out. None is given where a barrier is too low for the theory, or from a molecule that the method binds by under 3kT. They haven't been checked against measurements, and aren't rates of growth or etching.", "tables": [{"of": "From the gas over the saddle. It's for a free site and an ideal gas at 1 Torr, and holds while adsorbed molecules mostly desorb again. None is given where they would mostly fill the site.", "rates": [{"celsius": 400, "log10_per_second": {"r²SCAN+rVV10": 0.0, "HSE06-D3(BJ)": 0.5, "rev-vdW-DF2": -0.1, "RPBE": -3.3, "ωB97M-V": -2.6}, "spread_in_decades": 3.1}, {"celsius": 550, "log10_per_second": {"r²SCAN+rVV10": 0.6, "HSE06-D3(BJ)": 0.9, "rev-vdW-DF2": 0.5, "RPBE": -2.1, "ωB97M-V": -1.5}, "spread_in_decades": 2.4}, {"celsius": 700, "log10_per_second": {"r²SCAN+rVV10": 1.0, "HSE06-D3(BJ)": 1.3, "rev-vdW-DF2": 0.9, "RPBE": -1.3, "ωB97M-V": -0.8}, "spread_in_decades": 2.1}]}, {"of": "From the path's start over the saddle. The molecule can desorb instead, so this doesn't rank gases by how readily they react.", "rates": [{"celsius": 400, "log10_per_second": {"r²SCAN+rVV10": 3.4, "HSE06-D3(BJ)": 2.6, "rev-vdW-DF2": 4.3, "RPBE": 4.3, "ωB97M-V": 1.1}, "spread_in_decades": 3.2}, {"celsius": 550, "log10_per_second": {"r²SCAN+rVV10": 5.1, "HSE06-D3(BJ)": 4.5, "rev-vdW-DF2": 5.9, "RPBE": 5.8, "ωB97M-V": 3.2}, "spread_in_decades": 2.7}, {"celsius": 700, "log10_per_second": {"r²SCAN+rVV10": 6.3, "HSE06-D3(BJ)": 5.8, "rev-vdW-DF2": 7.0, "RPBE": 6.9, "ωB97M-V": 4.7}, "spread_in_decades": 2.3}]}, {"of": "Backwards from the path's end over the saddle.", "rates": [{"celsius": 400, "log10_per_second": {"r²SCAN+rVV10": 8.5, "HSE06-D3(BJ)": 8.0, "rev-vdW-DF2": 8.7, "RPBE": 8.7, "ωB97M-V": 5.9}, "spread_in_decades": 2.8}, {"celsius": 550, "log10_per_second": {"r²SCAN+rVV10": 9.3, "HSE06-D3(BJ)": 8.8, "rev-vdW-DF2": 9.4, "RPBE": 9.4, "ωB97M-V": 7.1}, "spread_in_decades": 2.3}, {"celsius": 700, "log10_per_second": {"r²SCAN+rVV10": 9.8, "HSE06-D3(BJ)": 9.4, "rev-vdW-DF2": 9.9, "RPBE": 9.9, "ωB97M-V": 8.0}, "spread_in_decades": 1.9}]}]}, "states": {"about": "All of these are r²SCAN+rVV10's, unless a key names another method. An atom's number is its place in the cell, and a bonded neighbour is any atom within about 1.3 times the sum of the covalent radii, which at a saddle can be a mere contact. Energies count from the surface before the step, with any arriving gas far away. An imaginary wavenumber is from DFT's curvature along a direction that the optimiser's model gave, so its size is a lower limit. Stiff vibrations are the harmonic ones above 1300 cm⁻¹, of the atoms around the reacting bonds alone. A slab's gap and edges are those of the whole thin slab at its k-points, surface states and underside included, so they aren't the material's own. Those points omit Γ, so they can overstate even the slab's gap, and serve only to compare states. Where a molecule has no bound empty level, its LUMO is a state of its box. The dipole is the whole cell's, and is positive where its positive end is on top.", "in_order": [{"state": "the surface before the step", "is": "a minimum", "bonded_neighbours_Å": {"Sb4": "Al7 2.64, Al8 2.64, Al16 2.68", "Al8": "Sb20 2.63, Sb5 2.64, Sb4 2.64"}, "bader_charges_e": {"Sb4": -1.59, "Al8": 1.65}, "gap_eV": {"r²SCAN+rVV10": 1.44, "HSE06-D3(BJ)": 1.76}, "band_edges_from_the_vacuum_eV": {"r²SCAN+rVV10": {"highest_filled": -5.35, "lowest_empty": -3.91}, "HSE06-D3(BJ)": {"highest_filled": -5.51, "lowest_empty": -3.74}}, "dipole_e_Å": 0.14}, {"state": "the arriving gas", "is": "a molecule of PH₃", "lengths_Å": {"P73–H74": 1.42}, "stiff_vibrations_per_cm": [2395, 2403, 2405], "bonded_neighbours_Å": {"P73": "H74 1.42, H75 1.42, H76 1.42", "H74": "P73 1.42"}, "bader_charges_e": {"P73": 1.52, "H74": -0.51}, "homo_lumo_gap_eV": {"r²SCAN+rVV10": 6.77, "HSE06-D3(BJ)": 6.92}}, {"state": "the path's start", "is": "a minimum", "energy_eV": -0.99, "lengths_Å": {"P73–Al8": 2.46, "H74–Sb4": 3.96, "P73–H74": 1.41}, "stiff_vibrations_per_cm": [2406, 2437, 2457], "bonded_neighbours_Å": {"Sb4": "Al7 2.63, Al16 2.67, Al8 2.68", "Al8": "P73 2.46, Sb20 2.65, Sb5 2.67, Sb4 2.68", "P73": "H74 1.41, H76 1.41, H75 1.41, Al8 2.46", "H74": "P73 1.41"}, "bader_charges_e": {"Sb4": -1.61, "Al8": 1.81, "P73": 1.39, "H74": -0.49, "sum over the atoms from the gas": -0.08}, "gap_eV": {"r²SCAN+rVV10": 1.48, "HSE06-D3(BJ)": 1.81}, "dipole_e_Å": 0.53}, {"state": "the saddle", "is": "a saddle", "energy_eV": 0.36, "lengths_Å": {"P73–Al8": 2.43, "H74–Sb4": 2.03, "P73–H74": 2.01}, "angles_deg": {"H74–P73–Al8": 45, "P73–H74–Sb4": 167}, "imaginary_wavenumber_per_cm": 570, "stiff_vibrations_per_cm": [1329, 2376, 2394], "bonded_neighbours_Å": {"Sb4": "H74 2.03, Al7 2.65, Al16 2.69, Al8 2.94", "Al8": "H74 1.76, P73 2.43, Sb20 2.63, Sb5 2.64, Sb4 2.94", "P73": "H75 1.42, H76 1.42, Al8 2.43", "H74": "Al8 1.76, Sb4 2.03"}, "bader_charges_e": {"Sb4": -1.06, "Al8": 1.88, "P73": 0.6, "H74": -0.41, "sum over the atoms from the gas": -0.79}, "gap_eV": {"r²SCAN+rVV10": 1.48, "HSE06-D3(BJ)": 1.8}, "dipole_e_Å": 0.2}, {"state": "the path's end", "is": "a minimum", "energy_eV": -0.2, "lengths_Å": {"P73–Al8": 2.34, "H74–Sb4": 1.78, "P73–H74": 3.47}, "stiff_vibrations_per_cm": [1616, 2358, 2375], "bonded_neighbours_Å": {"Sb4": "H74 1.78, Al7 2.66, Al16 2.70, Al8 3.22", "Al8": "H74 1.87, P73 2.34, Sb5 2.65, Sb20 2.66, Sb4 3.22", "P73": "H75 1.42, H76 1.42, Al8 2.34", "H74": "Sb4 1.78, Al8 1.87"}, "bader_charges_e": {"Sb4": -0.71, "Al8": 1.94, "P73": 0.31, "H74": -0.53, "sum over the atoms from the gas": -1.22}, "gap_eV": {"r²SCAN+rVV10": 1.51, "HSE06-D3(BJ)": 1.84}, "dipole_e_Å": 0.07, "other_bonds_since_the_reactants": "Al8–H74 formed, and Sb4–Al8 parted"}]}, "structures": {"about": "Positions in Å of the reacting groups and the atoms that hold them, with the vacuum along +z. The slab is periodic in its plane, so two bonded atoms may be printed a cell apart. The minima and saddles are r²SCAN+rVV10's.", "the path's start": "Sb4 2.18 4.33 16.36; Sb5 6.54 4.32 16.36; Al7 0.01 5.60 15.59; Al8 4.37 5.77 15.82; Al16 2.17 3.05 14.02; Sb20 4.36 7.62 13.92; P73 4.38 7.14 17.87; H74 4.22 6.40 19.05; H75 3.38 8.13 18.03; H76 5.53 7.90 18.18", "the saddle": "Sb4 2.12 4.27 16.37; Sb5 6.53 4.25 16.38; Al7 -0.05 5.58 15.60; Al8 4.53 5.89 15.88; Al16 2.21 3.07 13.96; Sb20 4.33 7.62 13.90; P73 4.39 7.21 17.92; H74 3.18 5.89 17.00; H75 3.09 7.78 17.95; H76 4.13 6.21 18.90", "the path's end": "Sb4 2.08 4.31 16.29; Sb5 6.52 4.31 16.38; Al7 -0.13 5.60 15.55; Al8 4.68 6.21 16.14; Al16 2.13 2.97 13.94; Sb20 4.40 7.65 13.92; P73 4.29 7.34 18.15; H74 3.08 5.53 15.45; H75 2.90 7.51 17.89; H76 4.10 6.12 18.85"}, "run_times": ["relaxations with the learned potential PET-MAD and D3(BJ) (72 atoms): 22 s on 8 vCPUs (AMD EPYC).", "search for the step's paths with the learned potential PET-MAD and D3(BJ) (76 atoms): 1,071 s on 16 vCPUs (AMD EPYC).", "r²SCAN+rVV10 relaxation in our DFT code, with the learned potential PET-MAD choosing the steps, 5 runs (72 to 76 atoms): 37 to 183 s each on 16 vCPUs (AMD EPYC, Intel Xeon).", "r²SCAN+rVV10 single point in our DFT code, with a search for lower electronic states, 8 runs (72 to 76 atoms): 90 to 350 s each on 16 vCPUs (AMD EPYC, AMD EPYC 9755, Intel Xeon).", "r²SCAN+rVV10 relaxation of a molecule in our DFT code, with the learned potential PET-MAD choosing the steps, 2 runs (4 atoms): 12 to 22 s each on 8 vCPUs (AMD EPYC).", "r²SCAN+rVV10 single point of a molecule in our DFT code, with a search for lower electronic states (4 atoms): 16 s on 8 vCPUs (AMD EPYC).", "r²SCAN+rVV10 search for saddles and their ends in our DFT code, with the learned potential PET-MAD choosing the steps (76 atoms): 992 s on 16 vCPUs (AMD EPYC).", "rev-vdW-DF2 single point of a molecule in our DFT code, with a search for lower electronic states (4 atoms): 9 s on 8 vCPUs (AMD EPYC).", "RPBE single point of a molecule in our DFT code, with a search for lower electronic states (4 atoms): 6 s on 8 vCPUs (AMD EPYC).", "HSE06-D3(BJ) single point of a molecule in our DFT code, with a search for lower electronic states (4 atoms): 10 s on 8 vCPUs (AMD EPYC).", "ωB97M-V single point of a molecule in our DFT code, with a search for lower electronic states (4 atoms): 29 s on 8 vCPUs (AMD EPYC).", "rev-vdW-DF2 single point in our DFT code, with a search for lower electronic states, 2 runs (72 to 76 atoms): 105 to 172 s each on 16 vCPUs (Intel Xeon).", "RPBE single point in our DFT code, with a search for lower electronic states, 2 runs (72 to 76 atoms): 97 to 100 s each on 16 vCPUs (AMD EPYC 9755, Intel Xeon).", "HSE06-D3(BJ) single point in our DFT code, with a search for lower electronic states, 2 runs (72 to 76 atoms): 20 to 22 s each on one H100.", "ωB97M-V single point in our DFT code, with a search for lower electronic states, 2 runs (72 to 76 atoms): 57 to 60 s each on one H100.", "rev-vdW-DF2 single points on 3 structures in our DFT code, with a search for lower electronic states (76 atoms): 234 s on 16 vCPUs (Intel Xeon 6975P-C).", "RPBE single points on 3 structures in our DFT code, with a search for lower electronic states (76 atoms): 206 s on 16 vCPUs (Intel Xeon).", "HSE06-D3(BJ) single points on 3 structures in our DFT code, with a search for lower electronic states (76 atoms): 65 s on one H100.", "ωB97M-V single points on 3 structures in our DFT code, with a search for lower electronic states (76 atoms): 174 s on one H100.", "r²SCAN+rVV10 force constants by finite differences in our DFT code, 4 runs (72 to 76 atoms): 450 to 1,145 s each on 16 vCPUs (AMD EPYC, Intel Xeon).", "r²SCAN+rVV10 force constants by finite differences in our DFT code (4 atoms): 36 s on 8 vCPUs (AMD EPYC).", "search for the lowest product with the learned potential PET-MAD and D3(BJ) (76 atoms): 127 s on 16 vCPUs (Intel Xeon)."]}